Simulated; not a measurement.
{"material": "amorphous Y₀.₆Si₀.₄O₁.₇ on 4H-SiC", "family": "amorphous insulators on GaN and silicon carbide", "design": {"channel": "4H-SiC", "host": "Y", "guest": "Si", "share": 0.4, "nitrogen": 0}, "what": "one periodic stack of amorphous Y₀.₆Si₀.₄O₁.₇ and 4H-SiC(0001), with two interfaces", "formula": "Y22C120H24O75Si135", "method": "Quenched from the melt with the learned potential PET-MAD, and partly relaxed in r²SCAN with the channel's inner planes held. The barriers use this stack's line-up, HSE06 edges for the channel, and dielectric-dependent PBE0 edges for the vibrating glass. The channel is two mirrored halves, whose backs are capped with hydrogen and face each other across a gap.", "check_against_measurements": {"summary": "Barriers for holes were compared with 18 photoemission values from three groups, mostly of simple oxides on GaN. A change of insulator within one group's values was 0.63 eV off, against 1.03 eV for predicting no change, but among the metal oxides alone it was hardly better than predicting no change. Barriers for electrons failed the same check (1.6 eV off, no better than no change), and oxynitrides, the interface's own dipole and the other properties are unchecked.", "properties": {"barrier for holes": {"bar": "missed, with an error in a change of 0.63 eV, where 0.5 was allowed and predicting no change gives 1.03", "least_change_taken_as_resolved": "0.65 eV"}}, "failed": {"barrier for electrons": "an error in a change of 1.63 eV, against a bar of 0.50 and 1.60 for predicting no change"}}, "known_limit": "Against 12 measured cases on GaN and SiC, ten of this method's conduction edges were within about 0.8 eV, as often high as low. MgO's was about 3 eV too low, and that of an oxide of Al and Ti 1.5 eV too high. So a change in the barrier for electrons between insulators was no better than predicting none.", "caveats": ["By our own rule, a cell is partly crystallised if its cations' strongest Bragg peak is over half a perfect crystal's. Glassy ones have 0.15 to 0.4 of it, and some lie between.", "The hybrid's gaps of these glasses can miss those of real films by about 2 eV either way. Silica's is 9.9 eV against a measured 8.9 (Afanas'ev and Stesmans, 2000), and MgO's barriers on GaN are 2.3 eV for holes and 0.1 for electrons, against a measured 1.2 and 2.8 (Supardan and colleagues, 2019)."], "quench_ps": 13.8, "partly_crystallised": false, "strongest_bragg_peak_of_the_cations": 0.213, "barriers_ev": {"electrons": 1.076, "holes": 2.692}, "r2scan_gap_at_one_k_point_ev": 2.624, "largest_force_left_ev_angstrom": 0.047, "structure_from_learned_potential": {"lattice_angstrom": [[9.228, 5.328, 0.0], [-9.228, 5.328, 0.0], [0.0, 0.0, 45.286]], "sites_fractional": [["Si", 0.9969, 0.4985, 0.606], ["Si", 0.1644, 0.8318, 0.6026], ["Si", 0.0001, 0.0005, 0.6044], ["Si", 0.1677, 0.3367, 0.6067], ["Si", 0.3363, 0.6677, 0.6046], ["Si", 0.3329, 0.1618, 0.6064], ["Si", 0.5003, 0.5033, 0.6061], ["Si", 0.6707, 0.8382, 0.605], ["Si", 0.5019, 0.9978, 0.6051], ["Si", 0.6611, 0.334, 0.6064], ["Si", 0.833, 0.6677, 0.6052], ["Si", 0.833, 0.1737, 0.6073], ["C", 0.1655, 0.6651, 0.5917], ["C", 0.3333, 0.9977, 0.5911], ["C", 0.1677, 0.167, 0.5928], ["C", 0.3343, 0.5007, 0.5912], ["C", 0.5024, 0.8335, 0.5906], ["C", 0.4961, 0.333, 0.5922], ["C", 0.668, 0.6683, 0.5917], ["C", 0.8364, 0.0068, 0.5921], ["C", 0.666, 0.1691, 0.5922], ["C", 0.8308, 0.4999, 0.5922], ["C", 0.9983, 0.8336, 0.5903], ["C", 0.9997, 0.3348, 0.5918], ["Si", 0.1664, 0.6659, 0.5495], ["Si", 0.3336, 0.9999, 0.5494], ["Si", 0.167, 0.1671, 0.5502], ["Si", 0.3335, 0.4999, 0.5498], ["Si", 0.5005, 0.8332, 0.5494], ["Si", 0.499, 0.3332, 0.5501], ["Si", 0.6666, 0.6666, 0.5498], ["Si", 0.834, 0.0019, 0.5499], ["Si", 0.6669, 0.1674, 0.5501], ["Si", 0.8326, 0.4996, 0.5499], ["Si", 0.9993, 0.8333, 0.5489], ["Si", 0.9997, 0.3334, 0.5501], ["C", 0.1667, 0.5, 0.5358], ["C", 0.3333, 0.8333, 0.5358], ["C", 0.1667, 1.0, 0.5358], ["C", 0.3333, 0.3333, 0.5358], ["C", 0.5, 0.6667, 0.5358], ["C", 0.5, 0.1667, 0.5358], ["C", 0.6667, 0.5, 0.5358], ["C", 0.8333, 0.8333, 0.5358], ["C", 0.6667, 1.0, 0.5358], ["C", 0.8333, 0.3333, 0.5358], ["C", 0.0, 0.6667, 0.5358], ["C", 0.0, 0.1667, 0.5358], ["Si", 0.1667, 0.5, 0.4939], ["Si", 0.3333, 0.8333, 0.4939], ["Si", 0.1667, 1.0, 0.4939], ["Si", 0.3333, 0.3333, 0.4939], ["Si", 0.5, 0.6667, 0.4939], ["Si", 0.5, 0.1667, 0.4939], ["Si", 0.6667, 0.5, 0.4939], ["Si", 0.8333, 0.8333, 0.4939], ["Si", 0.6667, 1.0, 0.4939], ["Si", 0.8333, 0.3333, 0.4939], ["Si", 0.0, 0.6667, 0.4939], ["Si", 0.0, 0.1667, 0.4939], ["C", 0.1667, 0.6667, 0.48], ["C", 0.3333, 0.0, 0.48], ["C", 0.1667, 0.1667, 0.48], ["C", 0.3333, 0.5, 0.48], ["C", 0.5, 0.8333, 0.48], ["C", 0.5, 0.3333, 0.48], ["C", 0.6667, 0.6667, 0.48], ["C", 0.8333, 0.0, 0.48], ["C", 0.6667, 0.1667, 0.48], ["C", 0.8333, 0.5, 0.48], ["C", 0.0, 0.8333, 0.48], ["C", 0.0, 0.3333, 0.48], ["Si", 0.1667, 0.6667, 0.4383], ["Si", 0.3333, 0.0, 0.4383], ["Si", 0.1667, 0.1667, 0.4383], ["Si", 0.3333, 0.5, 0.4383], ["Si", 0.5, 0.8333, 0.4383], ["Si", 0.5, 0.3333, 0.4383], ["Si", 0.6667, 0.6667, 0.4383], ["Si", 0.8333, 0.0, 0.4383], ["Si", 0.6667, 0.1667, 0.4383], ["Si", 0.8333, 0.5, 0.4383], ["Si", 0.0, 0.8333, 0.4383], ["Si", 0.0, 0.3333, 0.4383], ["C", 1.0, 0.5, 0.4246], ["C", 0.1667, 0.8333, 0.4246], ["C", 0.0, 0.0, 0.4246], ["C", 0.1667, 0.3333, 0.4246], ["C", 0.3333, 0.6667, 0.4246], ["C", 0.3333, 0.1667, 0.4246], ["C", 0.5, 0.5, 0.4246], ["C", 0.6667, 0.8333, 0.4246], ["C", 0.5, 1.0, 0.4246], ["C", 0.6667, 0.3333, 0.4246], ["C", 0.8333, 0.6667, 0.4246], ["C", 0.8333, 0.1667, 0.4246], ["Si", 1.0, 0.5, 0.3827], ["Si", 0.1667, 0.8333, 0.3827], ["Si", 0.0, 0.0, 0.3827], ["Si", 0.1667, 0.3333, 0.3827], ["Si", 0.3333, 0.6667, 0.3827], ["Si", 0.3333, 0.1667, 0.3827], ["Si", 0.5, 0.5, 0.3827], ["Si", 0.6667, 0.8333, 0.3827], ["Si", 0.5, 1.0, 0.3827], ["Si", 0.6667, 0.3333, 0.3827], ["Si", 0.8333, 0.6667, 0.3827], ["Si", 0.8333, 0.1667, 0.3827], ["C", 0.1667, 0.6667, 0.3688], ["C", 0.3333, 0.0, 0.3688], ["C", 0.1667, 0.1667, 0.3688], ["C", 0.3333, 0.5, 0.3688], ["C", 0.5, 0.8333, 0.3688], ["C", 0.5, 0.3333, 0.3688], ["C", 0.6667, 0.6667, 0.3688], ["C", 0.8333, 0.0, 0.3688], ["C", 0.6667, 0.1667, 0.3688], ["C", 0.8333, 0.5, 0.3688], ["C", 0.0, 0.8333, 0.3688], ["C", 0.0, 0.3333, 0.3688], ["H", 0.1667, 0.6667, 0.3452], ["H", 0.3333, 0.0, 0.3452], ["H", 0.1667, 0.1667, 0.3452], ["H", 0.3333, 0.5, 0.3452], ["H", 0.5, 0.8333, 0.3452], ["H", 0.5, 0.3333, 0.3452], ["H", 0.6667, 0.6667, 0.3452], ["H", 0.8333, 0.0, 0.3452], ["H", 0.6667, 0.1667, 0.3452], ["H", 0.8333, 0.5, 0.3452], ["H", 0.0, 0.8333, 0.3452], ["H", 0.0, 0.3333, 0.3452], ["Si", 0.0065, 0.5024, 0.0009], ["Si", 0.1684, 0.8345, 0.9984], ["Si", 0.9995, 0.0018, 0.0004], ["Si", 0.1664, 0.3308, 0.9999], ["Si", 0.3302, 0.662, 0.003], ["Si", 0.3343, 0.1681, 0.9976], ["Si", 0.501, 0.5065, 0.0003], ["Si", 0.6708, 0.8381, 0.0012], ["Si", 0.4992, 0.0019, 0.9991], ["Si", 0.6689, 0.3372, 0.0], ["Si", 0.8358, 0.6666, 0.9973], ["Si", 0.8351, 0.172, 0.0034], ["C", 0.1688, 0.6705, 0.0148], ["C", 0.3339, 0.0024, 0.013], ["C", 0.1676, 0.1647, 0.0133], ["C", 0.3327, 0.4977, 0.0151], ["C", 0.5004, 0.834, 0.0132], ["C", 0.5003, 0.3366, 0.0125], ["C", 0.671, 0.6701, 0.0131], ["C", 0.8354, 0.003, 0.0155], ["C", 0.665, 0.1684, 0.014], ["C", 0.8362, 0.5025, 0.0133], ["C", 0.0001, 0.8341, 0.0121], ["C", 0.0031, 0.3355, 0.0151], ["Si", 0.1669, 0.6677, 0.056], ["Si", 0.3332, 0.0006, 0.0549], ["Si", 0.167, 0.1659, 0.0553], ["Si", 0.333, 0.499, 0.0562], ["Si", 0.5001, 0.8338, 0.0556], ["Si", 0.4996, 0.3336, 0.055], ["Si", 0.6679, 0.6672, 0.0553], ["Si", 0.8341, 0.0003, 0.0565], ["Si", 0.6658, 0.167, 0.0558], ["Si", 0.8337, 0.5008, 0.0552], ["Si", 0.0, 0.8333, 0.0548], ["Si", 0.0009, 0.334, 0.0562], ["C", 0.1667, 0.5, 0.0694], ["C", 0.3333, 0.8333, 0.0694], ["C", 0.1667, 1.0, 0.0694], ["C", 0.3333, 0.3333, 0.0694], ["C", 0.5, 0.6667, 0.0694], ["C", 0.5, 0.1667, 0.0694], ["C", 0.6667, 0.5, 0.0694], ["C", 0.8333, 0.8333, 0.0694], ["C", 0.6667, 1.0, 0.0694], ["C", 0.8333, 0.3333, 0.0694], ["C", 0.0, 0.6667, 0.0694], ["C", 0.0, 0.1667, 0.0694], ["Si", 0.1667, 0.5, 0.1112], ["Si", 0.3333, 0.8333, 0.1112], ["Si", 0.1667, 1.0, 0.1112], ["Si", 0.3333, 0.3333, 0.1112], ["Si", 0.5, 0.6667, 0.1112], ["Si", 0.5, 0.1667, 0.1112], ["Si", 0.6667, 0.5, 0.1112], ["Si", 0.8333, 0.8333, 0.1112], ["Si", 0.6667, 1.0, 0.1112], ["Si", 0.8333, 0.3333, 0.1112], ["Si", 0.0, 0.6667, 0.1112], ["Si", 0.0, 0.1667, 0.1112], ["C", 0.1667, 0.6667, 0.1251], ["C", 0.3333, 0.0, 0.1251], ["C", 0.1667, 0.1667, 0.1251], ["C", 0.3333, 0.5, 0.1251], ["C", 0.5, 0.8333, 0.1251], ["C", 0.5, 0.3333, 0.1251], ["C", 0.6667, 0.6667, 0.1251], ["C", 0.8333, 0.0, 0.1251], ["C", 0.6667, 0.1667, 0.1251], ["C", 0.8333, 0.5, 0.1251], ["C", 0.0, 0.8333, 0.1251], ["C", 0.0, 0.3333, 0.1251], ["Si", 0.1667, 0.6667, 0.1668], ["Si", 0.3333, 0.0, 0.1668], ["Si", 0.1667, 0.1667, 0.1668], ["Si", 0.3333, 0.5, 0.1668], ["Si", 0.5, 0.8333, 0.1668], ["Si", 0.5, 0.3333, 0.1668], ["Si", 0.6667, 0.6667, 0.1668], ["Si", 0.8333, 0.0, 0.1668], ["Si", 0.6667, 0.1667, 0.1668], ["Si", 0.8333, 0.5, 0.1668], ["Si", 0.0, 0.8333, 0.1668], ["Si", 0.0, 0.3333, 0.1668], ["C", 1.0, 0.5, 0.1806], ["C", 0.1667, 0.8333, 0.1806], ["C", 0.0, 0.0, 0.1806], ["C", 0.1667, 0.3333, 0.1806], ["C", 0.3333, 0.6667, 0.1806], ["C", 0.3333, 0.1667, 0.1806], ["C", 0.5, 0.5, 0.1806], ["C", 0.6667, 0.8333, 0.1806], ["C", 0.5, 1.0, 0.1806], ["C", 0.6667, 0.3333, 0.1806], ["C", 0.8333, 0.6667, 0.1806], ["C", 0.8333, 0.1667, 0.1806], ["Si", 1.0, 0.5, 0.2224], ["Si", 0.1667, 0.8333, 0.2224], ["Si", 0.0, 0.0, 0.2224], ["Si", 0.1667, 0.3333, 0.2224], ["Si", 0.3333, 0.6667, 0.2224], ["Si", 0.3333, 0.1667, 0.2224], ["Si", 0.5, 0.5, 0.2224], ["Si", 0.6667, 0.8333, 0.2224], ["Si", 0.5, 1.0, 0.2224], ["Si", 0.6667, 0.3333, 0.2224], ["Si", 0.8333, 0.6667, 0.2224], ["Si", 0.8333, 0.1667, 0.2224], ["C", 0.1667, 0.6667, 0.2363], ["C", 0.3333, 0.0, 0.2363], ["C", 0.1667, 0.1667, 0.2363], ["C", 0.3333, 0.5, 0.2363], ["C", 0.5, 0.8333, 0.2363], ["C", 0.5, 0.3333, 0.2363], ["C", 0.6667, 0.6667, 0.2363], ["C", 0.8333, 0.0, 0.2363], ["C", 0.6667, 0.1667, 0.2363], ["C", 0.8333, 0.5, 0.2363], ["C", 0.0, 0.8333, 0.2363], ["C", 0.0, 0.3333, 0.2363], ["H", 0.1667, 0.6667, 0.2599], ["H", 0.3333, 0.0, 0.2599], ["H", 0.1667, 0.1667, 0.2599], ["H", 0.3333, 0.5, 0.2599], ["H", 0.5, 0.8333, 0.2599], ["H", 0.5, 0.3333, 0.2599], ["H", 0.6667, 0.6667, 0.2599], ["H", 0.8333, 0.0, 0.2599], ["H", 0.6667, 0.1667, 0.2599], ["H", 0.8333, 0.5, 0.2599], ["H", 0.0, 0.8333, 0.2599], ["H", 0.0, 0.3333, 0.2599], ["Si", 0.9582, 0.4769, 0.8046], ["O", 0.9961, 0.9756, 0.6421], ["O", 0.2608, 0.1956, 0.7014], ["O", 0.1433, 0.8305, 0.64], ["O", 0.4296, 0.9966, 0.9041], ["Si", 0.3544, 0.8006, 0.7282], ["Y", 0.8434, 0.7394, 0.8008], ["O", 0.1712, 0.828, 0.9627], ["O", 0.9184, 0.6266, 0.9001], ["O", 0.3326, 0.4627, 0.9189], ["O", 0.4777, 0.9055, 0.8534], ["O", 0.0979, 0.9948, 0.8991], ["Y", 0.0831, 0.2905, 0.8421], ["O", 0.8502, 0.131, 0.8638], ["O", 0.2001, 0.3316, 0.7442], ["O", 0.4888, 0.6627, 0.8518], ["Y", 0.1354, 0.0033, 0.7326], ["O", 0.3485, 0.4698, 0.695], ["O", 0.9954, 0.8421, 0.8482], ["O", 0.79, 0.5585, 0.7571], ["O", 0.9659, 0.2047, 0.8009], ["O", 0.0439, 0.4738, 0.8347], ["O", 0.6518, 0.342, 0.6426], ["Y", 0.3902, 0.5198, 0.7643], ["O", 0.2745, 0.9831, 0.8576], ["Y", 0.8077, 0.3618, 0.6757], ["O", 0.2256, 0.8417, 0.7309], ["O", 0.321, 0.6416, 0.9664], ["O", 0.8341, 0.162, 0.9671], ["O", 0.333, 0.6787, 0.7515], ["O", 0.7623, 0.1839, 0.7108], ["Si", 0.8852, 0.193, 0.8973], ["Y", 0.9572, 0.2511, 0.744], ["Y", 0.5232, 0.7015, 0.6716], ["O", 0.6991, 0.8716, 0.6963], ["Si", 0.6539, 0.2141, 0.8219], ["O", 0.1683, 0.345, 0.642], ["Y", 0.0345, 0.656, 0.8597], ["O", 0.1736, 0.147, 0.8498], ["O", 0.5015, 0.137, 0.6962], ["Si", 0.4856, 0.5539, 0.8264], ["O", 0.4979, 0.9853, 0.6406], ["Si", 0.4716, 0.2154, 0.7694], ["O", 0.7897, 0.3579, 0.8089], ["O", 0.3395, 0.1728, 0.961], ["Si", 0.8286, 0.0214, 0.953], ["O", 0.8383, 0.661, 0.9609], ["O", 0.9598, 0.054, 0.7227], ["Si", 0.594, 0.1139, 0.7219], ["Si", 0.9999, 0.8299, 0.6554], ["Si", 0.3616, 0.9085, 0.8735], ["O", 0.4935, 0.0018, 0.9629], ["Y", 0.5315, 0.5635, 0.89], ["O", 0.9722, 0.6355, 0.8097], ["Y", 0.4243, 0.2372, 0.8524], ["O", 0.7983, 0.2689, 0.9107], ["O", 0.3057, 0.1075, 0.7651], ["O", 0.9928, 0.5072, 0.7048], ["O", 0.5906, 0.6328, 0.7983], ["O", 0.1697, 0.3224, 0.9648], ["Si", 0.647, 0.4996, 0.7371], ["O", 0.0115, 0.4654, 0.7718], ["Y", 0.7635, 0.8644, 0.739], ["Y", 0.6722, 0.8982, 0.8579], ["Y", 0.2083, 0.2315, 0.9256], ["O", 0.0625, 0.2961, 0.6963], ["Y", 0.4641, 0.3296, 0.6724], ["O", 0.5003, 0.5364, 0.9643], ["O", 0.3368, 0.1437, 0.6426], ["O", 0.4335, 0.2916, 0.9002], ["O", 0.5074, 0.3786, 0.7582], ["O", 0.6783, 0.0786, 0.8147], ["Y", 0.8669, 0.4715, 0.9357], ["O", 0.8573, 0.6882, 0.6422], ["O", 0.0228, 0.5042, 0.9657], ["O", 0.0613, 0.2866, 0.8964], ["O", 0.974, 0.0064, 0.9625], ["O", 0.6578, 0.4385, 0.7049], ["O", 0.7964, 0.9196, 0.8154], ["O", 0.5087, 0.5141, 0.6425], ["Y", 0.9028, 0.8066, 0.9194], ["O", 0.8302, 0.1855, 0.6439], ["Y", 0.8749, 0.0532, 0.675], ["O", 0.5958, 0.1975, 0.7522], ["Si", 0.8072, 0.0611, 0.7991], ["O", 0.6153, 0.2218, 0.8554], ["O", 0.3231, 0.4421, 0.814], ["Y", 0.1651, 0.5135, 0.6713], ["O", 0.3459, 0.751, 0.6936], ["O", 0.9899, 0.4954, 0.6423], ["O", 0.4828, 0.7249, 0.9224], ["O", 0.684, 0.8494, 0.6405], ["O", 0.6955, 0.8678, 0.9648], ["Si", 0.2173, 0.3174, 0.7083], ["Y", 0.34, 0.9523, 0.6699], ["O", 0.731, 0.7649, 0.8902], ["Y", 0.5193, 0.1871, 0.9308], ["O", 0.7729, 0.0418, 0.7645], ["Si", 0.1205, 0.9881, 0.8636], ["O", 0.5486, 0.4681, 0.8462], ["O", 0.672, 0.3396, 0.9636], ["O", 0.0341, 0.8514, 0.6899], ["O", 0.9515, 0.8437, 0.7613], ["O", 0.2316, 0.7526, 0.8861], ["O", 0.838, 0.0406, 0.9177], ["Si", 0.4054, 0.5855, 0.9438], ["O", 0.5156, 0.9437, 0.7314], ["Y", 0.3274, 0.8119, 0.9346], ["Y", 0.0109, 0.634, 0.7416], ["O", 0.5965, 0.6218, 0.735], ["O", 0.5117, 0.2102, 0.8047], ["O", 0.3392, 0.668, 0.6406]]}, "structure_after_r2scan": {"lattice_angstrom": [[9.228, 5.328, 0.0], [-9.228, 5.328, 0.0], [0.0, 0.0, 45.286]], "sites_fractional": [["Si", 0.9962, 0.4969, 0.6058], ["Si", 0.1639, 0.831, 0.602], ["Si", 0.9992, 0.9991, 0.604], ["Si", 0.1669, 0.3351, 0.6062], ["Si", 0.3345, 0.6652, 0.6042], ["Si", 0.3321, 0.1609, 0.6061], ["Si", 0.4994, 0.5013, 0.6057], ["Si", 0.6688, 0.8364, 0.6048], ["Si", 0.4994, 0.9954, 0.605], ["Si", 0.6608, 0.3326, 0.6061], ["Si", 0.8326, 0.6665, 0.6048], ["Si", 0.8322, 0.1713, 0.607], ["C", 0.1645, 0.664, 0.5915], ["C", 0.3324, 0.9969, 0.5908], ["C", 0.1667, 0.1657, 0.5925], ["C", 0.3336, 0.4991, 0.5908], ["C", 0.5008, 0.8319, 0.5905], ["C", 0.496, 0.3319, 0.592], ["C", 0.6673, 0.6672, 0.5917], ["C", 0.8352, 0.0046, 0.592], ["C", 0.6646, 0.1671, 0.5923], ["C", 0.8304, 0.4988, 0.5921], ["C", 0.9978, 0.8326, 0.59], ["C", 0.9988, 0.3332, 0.5916], ["Si", 0.1662, 0.6656, 0.5495], ["Si", 0.3335, 0.9997, 0.5493], ["Si", 0.1669, 0.1668, 0.5501], ["Si", 0.3336, 0.4997, 0.5496], ["Si", 0.5002, 0.8329, 0.5494], ["Si", 0.4989, 0.3329, 0.55], ["Si", 0.6665, 0.6664, 0.5498], ["Si", 0.8339, 0.0016, 0.5499], ["Si", 0.6666, 0.1669, 0.5502], ["Si", 0.8325, 0.4994, 0.5499], ["Si", 0.9992, 0.8332, 0.5488], ["Si", 0.9995, 0.3331, 0.55], ["C", 0.1667, 0.5, 0.5358], ["C", 0.3333, 0.8333, 0.5358], ["C", 0.1667, 1.0, 0.5358], ["C", 0.3333, 0.3333, 0.5358], ["C", 0.5, 0.6667, 0.5358], ["C", 0.5, 0.1667, 0.5358], ["C", 0.6667, 0.5, 0.5358], ["C", 0.8333, 0.8333, 0.5358], ["C", 0.6667, 1.0, 0.5358], ["C", 0.8333, 0.3333, 0.5358], ["C", 0.0, 0.6667, 0.5358], ["C", 0.0, 0.1667, 0.5358], ["Si", 0.1667, 0.5, 0.4939], ["Si", 0.3333, 0.8333, 0.4939], ["Si", 0.1667, 1.0, 0.4939], ["Si", 0.3333, 0.3333, 0.4939], ["Si", 0.5, 0.6667, 0.4939], ["Si", 0.5, 0.1667, 0.4939], ["Si", 0.6667, 0.5, 0.4939], ["Si", 0.8333, 0.8333, 0.4939], ["Si", 0.6667, 1.0, 0.4939], ["Si", 0.8333, 0.3333, 0.4939], ["Si", 0.0, 0.6667, 0.4939], ["Si", 0.0, 0.1667, 0.4939], ["C", 0.1667, 0.6667, 0.48], ["C", 0.3333, 0.0, 0.48], ["C", 0.1667, 0.1667, 0.48], ["C", 0.3333, 0.5, 0.48], ["C", 0.5, 0.8333, 0.48], ["C", 0.5, 0.3333, 0.48], ["C", 0.6667, 0.6667, 0.48], ["C", 0.8333, 0.0, 0.48], ["C", 0.6667, 0.1667, 0.48], ["C", 0.8333, 0.5, 0.48], ["C", 0.0, 0.8333, 0.48], ["C", 0.0, 0.3333, 0.48], ["Si", 0.1667, 0.6667, 0.4383], ["Si", 0.3333, 0.0, 0.4383], ["Si", 0.1667, 0.1667, 0.4383], ["Si", 0.3333, 0.5, 0.4383], ["Si", 0.5, 0.8333, 0.4383], ["Si", 0.5, 0.3333, 0.4383], ["Si", 0.6667, 0.6667, 0.4383], ["Si", 0.8333, 0.0, 0.4383], ["Si", 0.6667, 0.1667, 0.4383], ["Si", 0.8333, 0.5, 0.4383], ["Si", 0.0, 0.8333, 0.4383], ["Si", 0.0, 0.3333, 0.4383], ["C", 1.0, 0.5, 0.4246], ["C", 0.1667, 0.8333, 0.4246], ["C", 0.0, 0.0, 0.4246], ["C", 0.1667, 0.3333, 0.4246], ["C", 0.3333, 0.6667, 0.4246], ["C", 0.3333, 0.1667, 0.4246], ["C", 0.5, 0.5, 0.4246], ["C", 0.6667, 0.8333, 0.4246], ["C", 0.5, 1.0, 0.4246], ["C", 0.6667, 0.3333, 0.4246], ["C", 0.8333, 0.6667, 0.4246], ["C", 0.8333, 0.1667, 0.4246], ["Si", 1.0, 0.5, 0.3827], ["Si", 0.1667, 0.8333, 0.3827], ["Si", 0.0, 0.0, 0.3827], ["Si", 0.1667, 0.3333, 0.3827], ["Si", 0.3333, 0.6667, 0.3827], ["Si", 0.3333, 0.1667, 0.3827], ["Si", 0.5, 0.5, 0.3827], ["Si", 0.6667, 0.8333, 0.3827], ["Si", 0.5, 1.0, 0.3827], ["Si", 0.6667, 0.3333, 0.3827], ["Si", 0.8333, 0.6667, 0.3827], ["Si", 0.8333, 0.1667, 0.3827], ["C", 0.1667, 0.6667, 0.3688], ["C", 0.3333, 0.0, 0.3688], ["C", 0.1667, 0.1667, 0.3688], ["C", 0.3333, 0.5, 0.3688], ["C", 0.5, 0.8333, 0.3688], ["C", 0.5, 0.3333, 0.3688], ["C", 0.6667, 0.6667, 0.3688], ["C", 0.8333, 0.0, 0.3688], ["C", 0.6667, 0.1667, 0.3688], ["C", 0.8333, 0.5, 0.3688], ["C", 0.0, 0.8333, 0.3688], ["C", 0.0, 0.3333, 0.3688], ["H", 0.1667, 0.6667, 0.3452], ["H", 0.3333, 0.0, 0.3452], ["H", 0.1667, 0.1667, 0.3452], ["H", 0.3333, 0.5, 0.3452], ["H", 0.5, 0.8333, 0.3452], ["H", 0.5, 0.3333, 0.3452], ["H", 0.6667, 0.6667, 0.3452], ["H", 0.8333, 0.0, 0.3452], ["H", 0.6667, 0.1667, 0.3452], ["H", 0.8333, 0.5, 0.3452], ["H", 0.0, 0.8333, 0.3452], ["H", 0.0, 0.3333, 0.3452], ["Si", 0.0057, 0.5013, 0.0004], ["Si", 0.1673, 0.8332, 0.9984], ["Si", 0.9996, 0.0006, 0.0006], ["Si", 0.1652, 0.3296, 0.9997], ["Si", 0.3297, 0.6602, 0.003], ["Si", 0.3326, 0.1663, 0.9983], ["Si", 0.5001, 0.5046, 0.0003], ["Si", 0.6702, 0.8365, 0.0009], ["Si", 0.4974, 0.9988, 0.9992], ["Si", 0.6683, 0.3352, 0.9997], ["Si", 0.8347, 0.665, 0.997], ["Si", 0.834, 0.1703, 0.003], ["C", 0.1681, 0.669, 0.0146], ["C", 0.3329, 0.0007, 0.0132], ["C", 0.1668, 0.1641, 0.0136], ["C", 0.3321, 0.4963, 0.0151], ["C", 0.5, 0.8321, 0.0131], ["C", 0.5001, 0.3355, 0.0124], ["C", 0.67, 0.6686, 0.0128], ["C", 0.8347, 0.0019, 0.0152], ["C", 0.6643, 0.1665, 0.0138], ["C", 0.8354, 0.501, 0.013], ["C", 0.9993, 0.8328, 0.0121], ["C", 0.0018, 0.3341, 0.0147], ["Si", 0.1667, 0.6673, 0.0558], ["Si", 0.3329, 0.0001, 0.055], ["Si", 0.1667, 0.1658, 0.0554], ["Si", 0.3328, 0.4986, 0.0561], ["Si", 0.5, 0.8334, 0.0555], ["Si", 0.4997, 0.3336, 0.055], ["Si", 0.6678, 0.667, 0.0551], ["Si", 0.8339, 0.0001, 0.0564], ["Si", 0.6656, 0.1667, 0.0556], ["Si", 0.8336, 0.5004, 0.055], ["Si", 0.9999, 0.833, 0.0548], ["Si", 0.0007, 0.3337, 0.0559], ["C", 0.1667, 0.5, 0.0694], ["C", 0.3333, 0.8333, 0.0694], ["C", 0.1667, 1.0, 0.0694], ["C", 0.3333, 0.3333, 0.0694], ["C", 0.5, 0.6667, 0.0694], ["C", 0.5, 0.1667, 0.0694], ["C", 0.6667, 0.5, 0.0694], ["C", 0.8333, 0.8333, 0.0694], ["C", 0.6667, 1.0, 0.0694], ["C", 0.8333, 0.3333, 0.0694], ["C", 0.0, 0.6667, 0.0694], ["C", 0.0, 0.1667, 0.0694], ["Si", 0.1667, 0.5, 0.1112], ["Si", 0.3333, 0.8333, 0.1112], ["Si", 0.1667, 1.0, 0.1112], ["Si", 0.3333, 0.3333, 0.1112], ["Si", 0.5, 0.6667, 0.1112], ["Si", 0.5, 0.1667, 0.1112], ["Si", 0.6667, 0.5, 0.1112], ["Si", 0.8333, 0.8333, 0.1112], ["Si", 0.6667, 1.0, 0.1112], ["Si", 0.8333, 0.3333, 0.1112], ["Si", 0.0, 0.6667, 0.1112], ["Si", 0.0, 0.1667, 0.1112], ["C", 0.1667, 0.6667, 0.1251], ["C", 0.3333, 0.0, 0.1251], ["C", 0.1667, 0.1667, 0.1251], ["C", 0.3333, 0.5, 0.1251], ["C", 0.5, 0.8333, 0.1251], ["C", 0.5, 0.3333, 0.1251], ["C", 0.6667, 0.6667, 0.1251], ["C", 0.8333, 0.0, 0.1251], ["C", 0.6667, 0.1667, 0.1251], ["C", 0.8333, 0.5, 0.1251], ["C", 0.0, 0.8333, 0.1251], ["C", 0.0, 0.3333, 0.1251], ["Si", 0.1667, 0.6667, 0.1668], ["Si", 0.3333, 0.0, 0.1668], ["Si", 0.1667, 0.1667, 0.1668], ["Si", 0.3333, 0.5, 0.1668], ["Si", 0.5, 0.8333, 0.1668], ["Si", 0.5, 0.3333, 0.1668], ["Si", 0.6667, 0.6667, 0.1668], ["Si", 0.8333, 0.0, 0.1668], ["Si", 0.6667, 0.1667, 0.1668], ["Si", 0.8333, 0.5, 0.1668], ["Si", 0.0, 0.8333, 0.1668], ["Si", 0.0, 0.3333, 0.1668], ["C", 1.0, 0.5, 0.1806], ["C", 0.1667, 0.8333, 0.1806], ["C", 0.0, 0.0, 0.1806], ["C", 0.1667, 0.3333, 0.1806], ["C", 0.3333, 0.6667, 0.1806], ["C", 0.3333, 0.1667, 0.1806], ["C", 0.5, 0.5, 0.1806], ["C", 0.6667, 0.8333, 0.1806], ["C", 0.5, 1.0, 0.1806], ["C", 0.6667, 0.3333, 0.1806], ["C", 0.8333, 0.6667, 0.1806], ["C", 0.8333, 0.1667, 0.1806], ["Si", 1.0, 0.5, 0.2224], ["Si", 0.1667, 0.8333, 0.2224], ["Si", 0.0, 0.0, 0.2224], ["Si", 0.1667, 0.3333, 0.2224], ["Si", 0.3333, 0.6667, 0.2224], ["Si", 0.3333, 0.1667, 0.2224], ["Si", 0.5, 0.5, 0.2224], ["Si", 0.6667, 0.8333, 0.2224], ["Si", 0.5, 1.0, 0.2224], ["Si", 0.6667, 0.3333, 0.2224], ["Si", 0.8333, 0.6667, 0.2224], ["Si", 0.8333, 0.1667, 0.2224], ["C", 0.1667, 0.6667, 0.2363], ["C", 0.3333, 0.0, 0.2363], ["C", 0.1667, 0.1667, 0.2363], ["C", 0.3333, 0.5, 0.2363], ["C", 0.5, 0.8333, 0.2363], ["C", 0.5, 0.3333, 0.2363], ["C", 0.6667, 0.6667, 0.2363], ["C", 0.8333, 0.0, 0.2363], ["C", 0.6667, 0.1667, 0.2363], ["C", 0.8333, 0.5, 0.2363], ["C", 0.0, 0.8333, 0.2363], ["C", 0.0, 0.3333, 0.2363], ["H", 0.1667, 0.6667, 0.2599], ["H", 0.3333, 0.0, 0.2599], ["H", 0.1667, 0.1667, 0.2599], ["H", 0.3333, 0.5, 0.2599], ["H", 0.5, 0.8333, 0.2599], ["H", 0.5, 0.3333, 0.2599], ["H", 0.6667, 0.6667, 0.2599], ["H", 0.8333, 0.0, 0.2599], ["H", 0.6667, 0.1667, 0.2599], ["H", 0.8333, 0.5, 0.2599], ["H", 0.0, 0.8333, 0.2599], ["H", 0.0, 0.3333, 0.2599], ["Si", 0.9559, 0.465, 0.8043], ["O", 0.994, 0.9734, 0.6418], ["O", 0.2561, 0.1833, 0.7006], ["O", 0.143, 0.8308, 0.6393], ["O", 0.4158, 0.9908, 0.9041], ["Si", 0.349, 0.7889, 0.7276], ["Y", 0.8352, 0.7216, 0.7995], ["O", 0.1705, 0.8277, 0.9626], ["O", 0.9142, 0.6201, 0.8998], ["O", 0.3281, 0.456, 0.9188], ["O", 0.4785, 0.9, 0.855], ["O", 0.0936, 0.9835, 0.8978], ["Y", 0.0879, 0.2813, 0.8404], ["O", 0.8513, 0.1149, 0.8629], ["O", 0.1955, 0.3186, 0.7436], ["O", 0.484, 0.6521, 0.8513], ["Y", 0.1286, 0.9919, 0.7326], ["O", 0.3455, 0.4584, 0.6946], ["O", 0.9866, 0.8291, 0.8471], ["O", 0.7846, 0.5406, 0.758], ["O", 0.9636, 0.1917, 0.8004], ["O", 0.0378, 0.4604, 0.8348], ["O", 0.6516, 0.3397, 0.6423], ["Y", 0.3848, 0.5063, 0.7641], ["O", 0.264, 0.9597, 0.8563], ["Y", 0.8049, 0.3532, 0.6751], ["O", 0.2193, 0.8282, 0.7309], ["O", 0.3198, 0.6375, 0.9663], ["O", 0.8322, 0.1588, 0.9665], ["O", 0.334, 0.6678, 0.7502], ["O", 0.7574, 0.1707, 0.7095], ["Si", 0.8936, 0.1845, 0.8957], ["Y", 0.9537, 0.2442, 0.743], ["Y", 0.5183, 0.6939, 0.6707], ["O", 0.6946, 0.8567, 0.6962], ["Si", 0.6534, 0.205, 0.8213], ["O", 0.1685, 0.3435, 0.6414], ["Y", 0.0305, 0.6456, 0.8596], ["O", 0.1745, 0.1328, 0.8478], ["O", 0.5001, 0.1318, 0.6958], ["Si", 0.4739, 0.5378, 0.8265], ["O", 0.4903, 0.9799, 0.6406], ["Si", 0.467, 0.2006, 0.7695], ["O", 0.7872, 0.3431, 0.8062], ["O", 0.3341, 0.1682, 0.9618], ["Si", 0.8312, 0.0195, 0.953], ["O", 0.8362, 0.6581, 0.9606], ["O", 0.9537, 0.0434, 0.7225], ["Si", 0.5904, 0.1044, 0.7214], ["Si", 0.9998, 0.8288, 0.6549], ["Si", 0.3548, 0.894, 0.8741], ["O", 0.489, 0.9947, 0.9629], ["Y", 0.5255, 0.555, 0.8902], ["O", 0.9674, 0.6227, 0.8095], ["Y", 0.4235, 0.2175, 0.8549], ["O", 0.8182, 0.271, 0.9088], ["O", 0.3019, 0.0907, 0.7645], ["O", 0.9877, 0.4932, 0.7055], ["O", 0.5828, 0.6115, 0.7988], ["O", 0.1669, 0.3202, 0.9646], ["Si", 0.6428, 0.4866, 0.7378], ["O", 0.0145, 0.4573, 0.7718], ["Y", 0.7561, 0.856, 0.7392], ["Y", 0.6697, 0.8856, 0.8565], ["Y", 0.205, 0.2246, 0.9263], ["O", 0.0592, 0.2848, 0.6955], ["Y", 0.463, 0.3255, 0.6722], ["O", 0.497, 0.5298, 0.9641], ["O", 0.3368, 0.1431, 0.6421], ["O", 0.4298, 0.2828, 0.9014], ["O", 0.5007, 0.3629, 0.7579], ["O", 0.6747, 0.0669, 0.8147], ["Y", 0.8646, 0.4627, 0.935], ["O", 0.8572, 0.6874, 0.6418], ["O", 0.0219, 0.5041, 0.9651], ["O", 0.0695, 0.2745, 0.8934], ["O", 0.9765, 0.0059, 0.9626], ["O", 0.6557, 0.4312, 0.7051], ["O", 0.7874, 0.9037, 0.8125], ["O", 0.507, 0.5097, 0.6421], ["Y", 0.8986, 0.8002, 0.9193], ["O", 0.8297, 0.1813, 0.6435], ["Y", 0.866, 0.0436, 0.675], ["O", 0.5921, 0.1849, 0.7519], ["Si", 0.8031, 0.0513, 0.7982], ["O", 0.6242, 0.2218, 0.855], ["O", 0.3115, 0.4348, 0.8132], ["Y", 0.1617, 0.5057, 0.6711], ["O", 0.3385, 0.7409, 0.6928], ["O", 0.9886, 0.4921, 0.6422], ["O", 0.4794, 0.7172, 0.9221], ["O", 0.6795, 0.8469, 0.6404], ["O", 0.6967, 0.866, 0.9643], ["Si", 0.2133, 0.3055, 0.7077], ["Y", 0.3346, 0.9489, 0.6702], ["O", 0.7267, 0.7547, 0.8893], ["Y", 0.5065, 0.1764, 0.9332], ["O", 0.7685, 0.0386, 0.7634], ["Si", 0.1142, 0.9741, 0.8623], ["O", 0.5252, 0.4449, 0.8469], ["O", 0.6709, 0.3342, 0.9632], ["O", 0.0363, 0.8495, 0.6891], ["O", 0.9418, 0.825, 0.7595], ["O", 0.2285, 0.7372, 0.8867], ["O", 0.8463, 0.0369, 0.9177], ["Si", 0.4016, 0.5787, 0.9438], ["O", 0.5103, 0.933, 0.7298], ["Y", 0.3222, 0.8048, 0.9351], ["Y", 0.0063, 0.6226, 0.7419], ["O", 0.5952, 0.6109, 0.7364], ["O", 0.508, 0.1966, 0.8048], ["O", 0.3354, 0.6617, 0.6402]]}, "definitions": "The barrier for holes is the channel's valence edge less the insulator's, and that for electrons is the insulator's conduction edge less the channel's. By our own rule, the glass's valence edge passes over one filled level for every 20 anions, which in oxides usually puts it 0.2 to 0.7 eV under the highest, and with nitrogen can put it further. Its conduction edge passes over up to as many empty levels that are spread over fewer than ten atoms.", "run_times": ["r²SCAN and HSE06 on the channel's crystal (8 atoms): 8 s on 16 vCPUs (Intel Xeon).", "melt, quench and vibrations of the glass with PET-MAD, 6 runs (108 atoms): 786 to 2,354 s each on 4 vCPUs (AMD EPYC, Intel Xeon).", "r²SCAN relaxation of the glass in the DFT code, 6 runs (108 atoms): 112 to 362 s each on 16 vCPUs (AMD EPYC, Intel Xeon).", "levels of the glass in the DFT code, once with HSE06 and twice with dielectric-dependent PBE0, 6 runs (108 atoms): 221 to 355 s each on 16 vCPUs (AMD EPYC, Intel Xeon).", "melt and quench of the insulator on the channel with PET-MAD, 10 runs (280 atoms): 1,145 to 2,139 s each on 16 vCPUs (AMD EPYC, Intel Xeon).", "r²SCAN relaxation of the stack in the DFT code, 10 runs (376 atoms): 181 to 586 s each on 16 vCPUs (AMD EPYC, Intel Xeon)."]}